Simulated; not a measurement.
{"material": "amorphous Zn₆₁In₃₃W₆ oxide", "nominal_atomic_percent": {"In": 14.44, "O": 56.24, "W": 2.63, "Zn": 26.7}, "how_its_cells_were_made": "The learned potential PET-MAD-S 1.6 cooled 6 melts of about 102 atoms (starting temperature 2700 to 3100 K) at 59 to 68 K/ps, with its pressure corrected to DFT's, to 45% of their starting temperature, and then to 300 K in a few ps. VASP, in r²SCAN+rVV10 without spin, then relaxed each glass's atoms and volume at 0 K. Springs kept the hot anions from pairing. So fast a quench leaves more disorder than a real glass has, and the composition may really crystallise or unmix.", "cell": "Number 6 of 6. One cell's values scatter about the glass's.", "atoms_in_the_cell": {"In": 14, "O": 57, "W": 3, "Zn": 27}, "structure": {"method": "A learned potential's quench, last relaxed in r²SCAN+rVV10 by our DFT code.", "cubic_cell_side_angstrom": 10.808, "positions_angstrom": {"In": [[6.05, 5.45, 4.94], [0.88, 3.7, 6.77], [0.02, 0.67, 8.76], [8.99, 5.93, 6.49], [4.86, 3.21, 2.12], [7.88, 10.49, 0.2], [1.04, 5.59, 1.54], [3.11, 4.26, 9.97], [1.51, 2.98, 3.54], [0.94, 8.21, 10.66], [5.77, 2.01, 9.76], [10.6, 9.32, 5.81], [10.6, 2.55, 0.61], [3.51, 8.54, 5.47]], "O": [[5.17, 7.99, 10.19], [5.14, 4.87, 3.29], [4.7, 6.79, 6.0], [4.41, 5.49, 8.77], [8.1, 8.02, 2.3], [10.21, 2.38, 7.63], [4.04, 4.97, 0.91], [10.15, 5.96, 4.51], [3.48, 10.27, 1.45], [9.23, 3.85, 10.48], [0.42, 1.41, 2.45], [10.45, 5.21, 7.82], [0.29, 9.44, 9.18], [2.13, 2.54, 5.44], [6.41, 2.87, 0.75], [2.69, 10.29, 4.3], [5.01, 1.26, 7.76], [7.7, 9.98, 4.25], [3.01, 2.21, 2.26], [7.1, 6.05, 10.71], [6.04, 10.76, 10.03], [7.27, 6.38, 7.67], [3.96, 9.02, 7.63], [3.75, 2.21, 10.15], [5.41, 1.64, 3.43], [7.6, 1.46, 5.81], [5.36, 4.13, 6.41], [1.98, 7.33, 9.01], [8.35, 8.65, 10.11], [1.1, 1.36, 10.41], [10.4, 8.86, 3.79], [1.82, 0.45, 7.54], [8.34, 2.52, 3.25], [5.38, 7.52, 2.37], [5.25, 9.23, 4.42], [10.68, 0.39, 4.72], [2.71, 7.49, 3.84], [9.1, 1.12, 10.1], [1.57, 8.46, 6.35], [10.59, 3.94, 2.37], [8.29, 5.15, 2.46], [6.97, 3.16, 8.48], [2.19, 7.33, 1.21], [2.07, 4.98, 3.22], [10.37, 6.64, 0.31], [2.54, 3.58, 8.05], [8.01, 4.55, 5.19], [9.5, 10.51, 7.16], [0.74, 9.67, 1.6], [9.01, 10.76, 1.99], [10.38, 3.33, 4.95], [7.22, 7.31, 4.68], [6.94, 9.21, 7.52], [1.88, 5.54, 6.24], [1.15, 4.3, 10.72], [6.42, 9.95, 1.81], [9.83, 7.75, 6.98]], "W": [[10.54, 10.53, 2.83], [6.53, 8.73, 3.2], [9.1, 4.06, 3.67]], "Zn": [[7.61, 4.34, 0.66], [6.15, 4.89, 8.17], [3.93, 0.51, 3.24], [3.92, 7.38, 8.8], [8.76, 2.76, 8.91], [2.67, 1.09, 0.64], [8.52, 7.11, 0.69], [6.31, 7.78, 6.46], [3.65, 5.0, 6.87], [6.16, 2.41, 6.63], [1.93, 0.67, 5.59], [2.05, 9.34, 8.07], [0.95, 6.81, 7.44], [9.19, 8.94, 8.4], [5.3, 6.41, 0.62], [4.93, 9.59, 0.44], [10.44, 5.19, 9.72], [6.89, 7.53, 9.28], [2.51, 8.87, 2.48], [5.39, 10.21, 8.17], [7.12, 1.04, 3.86], [9.54, 1.68, 5.88], [3.74, 6.11, 2.84], [3.16, 1.75, 8.16], [1.33, 6.28, 4.54], [9.1, 7.31, 3.72], [7.69, 10.36, 6.19]]}}, "density": {"method": "The volume that VASP's r²SCAN+rVV10 gave after the learned potential's quench.", "known_error": "It was 4% from the measured density (root mean square) in 45 oxide glasses and dense films.", "g_per_cm3": 6.36}, "thermal_conductivity": {"method": "Calculated by the harmonic theory of Allen and Feldman, in r²SCAN+rVV10 without spin, by our plane-wave PAW DFT code. That relaxed the cell's atoms again at its volume, to 0.003 eV/Å, and found its force constants by perturbation theory, at 500 eV and Γ. They were interpolated to 4×4×4 wavevectors, with the long-ranged forces of the Born charges. A mode's diffusivity sums its couplings to the others by the heat flux, and we gave that sum's delta function a Gaussian's standard deviation of 0.93 meV, which is four spacings of the lower half of the modes. The modes have Bose–Einstein statistics, and the structure is frozen at every temperature. Anharmonicity, the long free paths of sound waves, any electrons' heat and a film's interfaces are left out.", "known_error": "It usually reads low, and it failed its check on films. For about 55 bulk oxide glasses at room temperature, it gave a median 0.8 of the measured value, and 0.65 to 1.1 for eight in ten. About a quarter of those were measured as diffusivities, which we multiplied by our own heat capacities. For 19 oxide and nitride films the median was 0.8 too, but that range was 0.5 to 1.6, and it predicted the changes between one laboratory's films no better than assuming none. In–Zn and In–Ga–Zn oxides read 0.45 to 0.75, and no oxide of Hf or Zr could be checked. Other temperatures are nearly unchecked, and the cold values can be much lower still, as Si₃N₄'s was at 100 K.", "at_300_k_w_per_m_k": 0.778, "along_x_y_and_z_at_300_k_w_per_m_k": [0.767, 0.842, 0.725], "by_temperature_w_per_m_k": {"100 K": 0.463, "150 K": 0.592, "200 K": 0.679, "250 K": 0.738, "300 K": 0.778, "400 K": 0.826, "500 K": 0.853, "600 K": 0.868}}, "dielectric_response": {"method": "Perturbation theory in r²SCAN+rVV10 by our DFT code, on a shifted 2×2×2 mesh, with the ions' part from the harmonic modes at Γ. One soft mode can dominate that part in a cell.", "known_error": "These weren't themselves checked against measurements. In 356 oxide cells both constants were a median 2% above those of a method in VASP, whose static constant erred by about 25% against measured oxides. That one was 1.6 to 1.8 times too high for five of nine films with much La or Zr, and only 0.4 to 0.6 of the four highest measured constants, those of Nb₂O₅, SrTa₂O₆, LaLuO₃ and a bismuth borate.", "electronic_dielectric_constant": 4.4, "static_dielectric_constant": 15.3, "mean_born_charges_e": {"In": 3.25, "O": -2.14, "W": 6.15, "Zn": 2.15}}, "run_times": ["r²SCAN+rVV10 relaxation, perturbation theory with a field and Allen–Feldman sums in our DFT code (101 atoms): 689 s on 16 vCPUs (AMD EPYC)."]}